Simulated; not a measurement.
{"material": "amorphous Zr₄₈Ti₂₁Ga₁₆Al₁₅ oxide", "family": "optical oxide films and glasses", "design": {"base": "Zr", "second": "Ga", "second_percent": 16, "third": "Ti", "third_percent": 21, "fourth": "Al", "fourth_percent": 15}, "nominal_atomic_percent": {"Al": 5.27, "Ga": 5.62, "O": 64.85, "Ti": 7.38, "Zr": 16.87}, "method": "One cell of this glass, which learned potentials quenched from the melt and DFT then relaxed. One cell's values scatter about the glass's. Springs kept the hot anions from pairing. So fast a quench leaves more disorder than a real glass has, and the composition may really crystallise or unmix. VASP then calculated the cells in r²SCAN+rVV10 at one k-point, without spin. A cell counts as relaxed if no force is over 0.15 eV/Å. A learned potential proposes how the ions follow a strain or a field, and directions in which it slides are pinned. That can leave one cell's modulus a fifth too high. The moduli are Voigt's averages, an upper bound. Neighbours are counted within 1.32 times the cation's usual distance to its three nearest anions, and their means are over the cations. The mean bond length averages each kind of bond's median. The formation energy is from the elements' crystals and molecules, whose runs had their own cutoff and k-meshes, with no correction. The electrons' responses are plain r²SCAN's. The spectrum is of independent electrons on a finer mesh, with the empty bands raised by HSE06's shift. Tauc's line is fitted where α is 30,000 to 200,000 per cm, and no gap is given where it ends well below the cells' lowest transitions. The index is at 633 nm, from ε∞ in a finite field, with that spectrum's dispersion.", "check_against_measurements": {"summary": "Against measurements on dense films and bulk glasses of oxides and oxynitrides, this method's mean error, and its root-mean-square error in a change, were: density 1% low and 5% (45 cases); Young's modulus 18% low and 21% (29 cases); index 1% high and 3% (34 cases); dielectric constant κ 3% low and 37% (76 cases); Tauc gap 13% low and 23% (31 cases, and 1 with no value). Over amorphous materials of all sorts, they were 1% high and 2% for 50 bond lengths, and 1% high and 13% for 53 coordination numbers. No formation energy or thermal conductivity was compared.", "properties": {"density": {"bar": "met", "least_change_taken_as_resolved": "12%"}, "Young's modulus": {"bar": "missed, with an error in a change of 21% (23% among films), against a bar of 11% and 64% for predicting no change", "least_change_taken_as_resolved": "26%"}, "refractive index": {"bar": "missed, with an error in a change of 4.1% among films, against a bar of 3.5% and 19% for predicting no change", "least_change_taken_as_resolved": "7%"}, "dielectric constant κ": {"bar": "missed, with an error in a change of 37% (45% among films), against a bar of 15% and 90% for predicting no change", "least_change_taken_as_resolved": "57%"}, "Tauc gap": {"bar": "missed, with an error in a change of 23%, against a bar of 9% and 39% for predicting no change", "least_change_taken_as_resolved": "26%"}, "mean bond length": {"bar": "missed, with an error in a change of 2.7% among films, against a bar of 2% and 22% for predicting no change", "least_change_taken_as_resolved": "4%"}, "mean coordination number": {"bar": "missed, with an error in a change of 13% (15% among films), against a bar of 10% and 69% for predicting no change", "least_change_taken_as_resolved": "17%"}}}, "known_limit": "In the comparison with measurements, five of nine films with much La or Zr had a calculated κ of 1.6 to 1.8 times the measured one, though two of LaLuO₃ had a third too little. So a rise in κ that comes from adding either may not be real.", "atoms_in_the_cell": {"Al": 6, "Ga": 6, "O": 66, "Ti": 7, "Zr": 17}, "density_g_per_cm3": 4.677, "youngs_modulus_gpa": 134.227, "mean_coordination": 5.639, "mean_bond_length_angstrom": 2.013, "formation_energy_ev_per_atom": -3.246, "static_dielectric_constant": 16.278, "refractive_index": 2.078, "tauc_gap_ev": 4.312, "bulk_modulus_gpa": 105.976, "shear_modulus_gpa": 52.07, "electronic_dielectric_constant": 4.164, "hse06_gap_between_levels_at_gamma_ev": 4.187, "failures": [], "structure_from_the_learned_potential": {"cubic_cell_side_angstrom": 10.768, "positions_angstrom": {"Al": [[8.315, 6.211, 4.164], [5.28, 1.011, 8.587], [4.973, 4.214, 8.793], [2.015, 4.743, 8.319], [3.889, 9.918, 0.061], [2.105, 2.285, 1.272]], "Ga": [[1.002, 2.833, 6.366], [0.413, 10.54, 5.815], [5.87, 10.212, 2.841], [1.974, 1.221, 9.128], [0.995, 9.181, 8.267], [10.693, 3.374, 9.664]], "O": [[4.919, 3.762, 4.335], [3.405, 4.807, 9.347], [6.53, 7.112, 7.511], [2.069, 6.007, 0.405], [7.557, 4.511, 7.197], [4.874, 4.344, 7.042], [8.885, 7.838, 3.501], [3.591, 1.495, 8.251], [1.527, 9.142, 1.98], [1.835, 1.029, 2.443], [10.386, 9.104, 6.872], [6.051, 7.427, 0.431], [9.985, 0.088, 0.932], [4.458, 6.318, 5.655], [5.105, 0.254, 10.19], [6.497, 10.639, 4.649], [7.672, 8.761, 5.752], [4.096, 5.98, 1.953], [9.124, 4.756, 3.543], [10.428, 4.021, 5.863], [4.288, 10.115, 1.836], [1.664, 3.73, 2.147], [8.386, 0.514, 6.294], [6.714, 3.75, 0.985], [3.779, 8.271, 10.281], [2.25, 5.279, 6.683], [3.539, 8.169, 4.056], [2.225, 10.521, 10.397], [7.105, 0.734, 8.366], [7.797, 9.166, 8.13], [2.759, 2.67, 5.795], [2.267, 8.213, 7.384], [7.325, 6.097, 2.516], [5.77, 5.623, 9.512], [7.757, 9.986, 2.256], [2.758, 5.388, 4.105], [9.071, 6.844, 8.44], [5.026, 10.32, 7.254], [6.232, 1.35, 2.464], [4.166, 0.79, 4.366], [3.789, 2.427, 0.825], [5.739, 2.705, 9.231], [10.086, 8.223, 1.117], [1.518, 0.212, 7.532], [9.245, 2.743, 2.047], [0.394, 5.266, 8.85], [8.89, 1.0, 3.634], [0.076, 1.563, 5.43], [0.824, 7.282, 4.797], [2.174, 10.21, 5.246], [6.086, 8.344, 3.049], [10.079, 4.468, 0.236], [6.694, 6.069, 4.837], [9.334, 3.051, 8.389], [0.795, 8.148, 9.856], [5.787, 1.787, 6.49], [1.344, 3.026, 8.173], [8.497, 6.376, 0.221], [1.118, 2.207, 10.507], [9.088, 6.466, 5.888], [7.76, 2.835, 5.09], [10.486, 10.314, 9.342], [7.698, 1.176, 0.155], [7.888, 8.93, 10.544], [10.489, 9.79, 4.232], [0.447, 6.208, 2.229]], "Ti": [[0.529, 9.594, 0.339], [6.868, 10.26, 6.708], [3.59, 4.37, 5.459], [8.882, 8.037, 6.981], [6.116, 5.728, 6.525], [8.667, 0.997, 1.732], [2.149, 5.379, 2.262]], "Zr": [[9.553, 2.855, 4.162], [0.067, 6.454, 0.09], [8.366, 4.615, 1.49], [8.461, 9.888, 4.232], [5.891, 2.034, 4.407], [2.526, 7.249, 5.726], [5.675, 2.103, 0.559], [7.688, 7.906, 1.607], [4.157, 6.447, 10.717], [9.522, 5.072, 7.367], [7.175, 7.199, 9.483], [2.763, 10.337, 3.241], [7.686, 2.372, 7.147], [8.506, 10.526, 9.648], [4.981, 6.776, 3.628], [0.179, 8.052, 3.14], [3.48, 0.628, 6.333]]}}, "structure_relaxed_by_dft": {"cubic_cell_side_angstrom": 10.774, "positions_angstrom": {"Al": [[8.317, 6.213, 4.175], [5.294, 1.008, 8.581], [4.972, 4.21, 8.8], [2.016, 4.758, 8.322], [3.892, 9.925, 0.056], [2.104, 2.284, 1.277]], "Ga": [[1.001, 2.829, 6.375], [0.413, 10.544, 5.815], [5.866, 10.228, 2.857], [1.989, 1.226, 9.143], [1.0, 9.188, 8.276], [10.697, 3.369, 9.663]], "O": [[4.932, 3.781, 4.344], [3.404, 4.798, 9.354], [6.543, 7.128, 7.521], [2.067, 6.01, 0.41], [7.558, 4.52, 7.205], [4.869, 4.361, 7.052], [8.883, 7.826, 3.502], [3.605, 1.505, 8.259], [1.526, 9.138, 1.991], [1.829, 1.031, 2.448], [10.396, 9.101, 6.874], [6.037, 7.416, 0.443], [9.972, 0.095, 0.906], [4.466, 6.329, 5.65], [5.117, 0.246, 10.185], [6.513, 10.657, 4.664], [7.692, 8.753, 5.752], [4.082, 5.984, 1.959], [9.116, 4.761, 3.544], [10.44, 4.029, 5.858], [4.286, 10.129, 1.83], [1.662, 3.736, 2.14], [8.39, 0.499, 6.296], [6.71, 3.748, 0.981], [3.775, 8.278, 10.281], [2.261, 5.292, 6.686], [3.551, 8.167, 4.047], [2.232, 10.524, 10.399], [7.118, 0.736, 8.368], [7.835, 9.18, 8.134], [2.765, 2.669, 5.8], [2.278, 8.23, 7.383], [7.294, 6.095, 2.528], [5.778, 5.614, 9.517], [7.769, 9.995, 2.257], [2.756, 5.39, 4.115], [9.071, 6.832, 8.445], [5.05, 10.348, 7.253], [6.237, 1.355, 2.47], [4.179, 0.784, 4.367], [3.783, 2.416, 0.809], [5.759, 2.706, 9.227], [10.097, 8.244, 1.11], [1.527, 0.228, 7.529], [9.248, 2.753, 2.043], [0.398, 5.283, 8.851], [8.909, 1.001, 3.629], [0.071, 1.566, 5.422], [0.833, 7.287, 4.793], [2.18, 10.216, 5.244], [6.094, 8.361, 3.058], [10.066, 4.473, 0.218], [6.702, 6.078, 4.856], [9.337, 3.048, 8.376], [0.802, 8.145, 9.864], [5.779, 1.829, 6.501], [1.351, 3.039, 8.184], [8.504, 6.388, 0.243], [1.116, 2.203, 10.525], [9.096, 6.462, 5.891], [7.772, 2.826, 5.103], [10.491, 10.3, 9.346], [7.687, 1.165, 0.161], [7.866, 8.927, 10.552], [10.488, 9.787, 4.232], [0.434, 6.203, 2.221]], "Ti": [[0.517, 9.593, 0.344], [6.898, 10.246, 6.714], [3.591, 4.373, 5.463], [8.893, 8.035, 6.991], [6.117, 5.739, 6.54], [8.673, 1.012, 1.735], [2.144, 5.388, 2.273]], "Zr": [[9.568, 2.859, 4.165], [0.065, 6.451, 0.081], [8.358, 4.621, 1.493], [8.459, 9.894, 4.229], [5.888, 2.041, 4.42], [2.541, 7.263, 5.72], [5.68, 2.093, 0.553], [7.671, 7.917, 1.614], [4.15, 6.452, 10.722], [9.528, 5.073, 7.368], [7.181, 7.19, 9.502], [2.761, 10.333, 3.238], [7.675, 2.384, 7.159], [8.506, 10.532, 9.669], [5.007, 6.763, 3.623], [0.167, 8.044, 3.139], [3.479, 0.63, 6.345]]}}, "run_times": ["melt and quench on the learned potential PET-MAD-S 1.6 (with VASP's single points, to correct its pressure), 6 runs (97 to 102 atoms): 3,524 to 3,855 s each on 4 vCPUs (Intel Xeon).", "r²SCAN+rVV10 relaxation in VASP, 6 runs (97 to 102 atoms): 532 to 3,215 s each on 16 vCPUs (AMD EPYC, Intel Xeon).", "r²SCAN response to a field in VASP, 4 runs (97 to 102 atoms): 1,724 to 2,338 s each on 16 vCPUs (AMD EPYC).", "r²SCAN+rVV10 force constants in VASP, 4 runs (97 to 102 atoms): 930 to 1,787 s each on 16 vCPUs (AMD EPYC, Intel Xeon).", "r²SCAN+rVV10 elastic constants in VASP, 6 runs (97 to 102 atoms): 1,535 to 2,420 s each on 16 vCPUs (AMD EPYC, Intel Xeon).", "HSE06 levels in VASP, 4 runs (97 to 102 atoms): 256 to 331 s each on 16 vCPUs (AMD EPYC, Intel Xeon).", "r²SCAN optical spectrum in VASP, 4 runs (97 to 102 atoms): 785 to 1,110 s each on 16 vCPUs (AMD EPYC)."]}